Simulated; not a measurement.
{"formula": "MnPd4In", "space_group": "C2/m", "property": "altermagnetism and spin splitting", "method": {"name": "r²SCAN", "program": "dft", "known_error": "Its classing of a given order agreed with a second analysis for all 137 antiferromagnets in our tests, so it is as sure as the calculated order and structure."}, "notes": ["The remaining notes are on the crystal's structure and ground state.", "r²SCAN can give a metal moments that are too large, or that the real one lacks, and can choose the wrong order."], "values": {"is_altermagnet": false, "largest_spin_moment_within_a_sphere_μB": 4.16}, "structure": {"cell": {"a": 9.085, "b": 3.754, "c": 5.826, "beta": 108.78}, "sites": [["Mn", "2a", 0, 0, 0], ["Pd", "4i", 0.3349, 0, 0.1626], ["Pd", "4i", 0.339, 0, 0.6748], ["In", "2c", 0, 0, 0.5]], "relaxed_in": "r²SCAN", "starting_structure": "a calculated one from the Alexandria database"}, "ground_state": {"method": "r²SCAN", "program": "dft", "energy_above_hull_meV_per_atom": 52, "magnetic_order": "antiferromagnetic"}, "notes_on_the_results": {"notes": ["In the calculated order, spins are parallel out to 3.75 Å, and opposed in all of the Mn–Mn pairs at 4.92 Å and in none at 5.83 Å. The real crystal's pattern can be another.", "It isn't an altermagnet, since a translation takes one spin's atoms to the other's, which makes the two spins' bands the same at every k-point. None of the orders that were searched is one."]}}